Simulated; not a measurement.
{"formula": "InAl4Sb5", "space_group": "Imm2", "property": "Bader charges", "method": {"name": "r²SCAN+rVV10, with Bader's analysis of the density", "program": "our DFT code", "known_error": "In our tests on over 100 crystals, our DFT code's and VASP's mean charges of an element differed by 0.01 e in the median, and by about 0.3 e at most, in perchlorates, where our DFT code's match a calculation with all the electrons."}, "notes": ["Sites are numbered by element in the order of the structure's list, and are given only where an element's atoms differ by 0.05 e or more.", "A Bader charge is not an oxidation state: in a salt it's usually smaller, and in an alloy it also counts how the atoms share the space.", "Our own script averages the atoms' charges, and gives any maximum of the density on a bond between two like atoms of a non-metal or metalloid to those atoms.", "The values leave out spin–orbit coupling.", "The remaining notes are on the crystal's structure and ground state.", "The gap in r²SCAN+rVV10 is typically 20 to 30% too narrow, by our tests.", "With spin–orbit coupling a gap in r²SCAN+rVV10 is usually too narrow, so it needn't be nearer the real one than the gap without."], "structure": {"cell": {"a": 4.402, "b": 22.027, "c": 6.228}, "sites": [["In", "2a", 0, 0, 0], ["Al", "4d", 0, 0.2022, 0.0002], ["Al", "4d", 0, 0.3975, 0.9989], ["Sb", "2b", 0, 0.5, 0.2243], ["Sb", "4d", 0, 0.1053, 0.2563], ["Sb", "4d", 0, 0.3, 0.2546]], "relaxed_in": "r²SCAN+rVV10", "starting_structure": "a calculated one, made by putting other elements into a structure from the Materials Project or the Crystallography Open Database and relaxing it with the learned potential PET-OMat"}, "values": {"mean_charges_e": {"In": 0.52, "Al": 1.8, "Sb": -1.54}, "charges_of_unlike_sites_e": {"Sb1": -1.18, "Sb2": -1.48, "Sb3": -1.79}, "mean_basin_volumes_Å3": {"In": 26.5, "Al": 10.3, "Sb": 46.8}}, "ground_state": {"method": "r²SCAN+rVV10", "program": "our DFT code", "energy_above_hull_meV_per_atom": 3, "magnetic_order": "none"}, "run_times": {"this_property": ["Our DFT code, r²SCAN+rVV10 single point with Bader charges (10 atoms, 120 k-points): 57 s on 4 vCPUs (Intel Xeon)."]}}